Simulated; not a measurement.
{"formula": "SiAsCl", "space_group": "R3m", "property": "spin–orbit splittings at the band edges", "method": {"name": "r²SCAN with spin–orbit coupling", "program": "dft", "known_error": "In our tests on 11 semiconductors with no atom heavier than tellurium, r²SCAN's split-off energies were typically 5% under the measured ones (in Carrier and Wei, arXiv:cond-mat/0403409), while its gaps are usually too narrow, and its spin splittings have had only one test against measurement (Sakano et al., arXiv:1205.3005)."}, "notes": ["The bands, and so the gap, were made self-consistent with spin–orbit coupling, with no atom moved.", "Coordinates of k are in the reciprocal axes of the conventional cell.", "The remaining notes are on the crystal's structure and ground state.", "The gap in r²SCAN+rVV10 is typically 20 to 30% too narrow, by our tests."], "structure": {"cell": {"a": 3.67, "c": 18.979}, "sites": [["Si", "3a", 0, 0, 0], ["As", "3a", 0, 0, 0.3888], ["Cl", "3a", 0, 0, 0.8919]], "relaxed_in": "r²SCAN+rVV10", "starting_structure": "a calculated one from the Alexandria database"}, "values": {"r²SCAN_gap_without_the_coupling_eV": 2.27, "r²SCAN_gap_with_the_coupling_eV": 2.19, "valence_top_at": "Γ", "conduction_bottom_at": "near k = (0, 0.47, 1.02)", "valence_spin_splitting_meV": 0, "valence_spin_splitting_coefficient_α_eV_Å": "under 0.05", "conduction_spin_splitting_meV": 4}, "ground_state": {"method": "r²SCAN+rVV10", "program": "dft", "energy_above_hull_meV_per_atom": 39, "magnetic_order": "none"}, "notes_on_the_results": {"notes": ["Without the coupling, neither edge is a threefold level that lies clear of the other bands, so no split-off energy is given.", "Spins at the valence edge: the band's two branches lie within 1 meV of each other. Near Γ they have no splitting that is linear in k, or one with a coefficient under 0.05 eV Å.", "Spins at the conduction edge: the band's two branches lie 3.7 meV apart. The edge lies 0.069 Å⁻¹ from the zone-boundary point k = (0, 0.5, 1), where time reversal makes them meet, and 4.9 meV lower than the band there. That is more than the splitting, so the edge has been moved by something else, and no linear coefficient describes it. Close to that point the band's branches part by 2αk, with α of 0.23 eV Å along [1 1 0] and next to nothing across it, which doesn't count as the edge's.", "The remaining notes are on the crystal's structure and ground state.", "The crystal's relaxation began in space group Cm with 3 atoms in the primitive cell, and ended within 0.03 Å of the higher symmetry of space group R3m."]}, "run_times": {"this_property": ["r²SCAN single point, 2 runs (3 atoms): 5 s (108 k-points) and 12 s (500 k-points) on 4 vCPUs (Intel Xeon).", "r²SCAN single point with band energies, 3 runs (3 atoms, 108 k-points): from 7 s (bands at 46 k-points) to 12 s (bands at 232 k-points) on 4 vCPUs (Intel Xeon), summing to 26 s.", "r²SCAN+SOC single point with band energies (3 atoms, 108 k-points, with a search for the band edges over many further k-points): 24 s on 4 vCPUs (Intel Xeon).", "Together these used 4.5 vCPU-minutes."]}}